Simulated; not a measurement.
{"formula": "TaW8Mo3", "space_group": "C2/m", "property": "optical response and colour of a metal", "method": {"name": "r²SCAN", "program": "dft", "known_error": "In our tests on 21 metals, its reflectance near 633 nm missed the measured one by 4 percentage points in the median, but by 19 to 28 in copper, TiN and AuAl₂, and in an earlier test by 38 in VN."}, "notes": ["The spectrum is that of independent particles, without local fields or spin–orbit coupling. The free electrons' damping isn't calculated, but taken as 0.1 eV. The transitions between bands are smeared by 0.1 eV, and their lifetimes, which would smooth peaks and dips, are left out.", "A reflectance is a flat surface's at normal incidence, and the colour is that of its mirror reflection in daylight. They and ε are means over polarisations. The film is free-standing and has that mean ε, and the sunlight is AM1.5G. The sphere is far smaller than the wavelength, and a value for a range is a mean over photon energy.", "The lowest plasmon is taken as the first energy at which ε₁ rises through zero with an ε₂ under 2, or under 5 if that zero is sharp. The strongest peak of energy loss can lie far higher. Over 8 eV ε₁ often grazes zero, so the plasmon can be many eV wide, and another zero could have counted. Its energy hasn't been tested against measurement."], "values": {"unscreened_plasma_energy_of_free_electrons_eV": 6.82, "least_unscreened_plasma_energy_over_polarisations_eV": 6.71, "polarisation_of_plasmon_and_onset": "none, as they are those of the mean ε", "lowest_plasmon_eV": 10.53, "interband_onset_eV": null, "reflectance_percent": {"450 nm": 54, "550 nm": 56, "633 nm": 59, "650 nm": 59}, "permittivity_at_633_nm": {"ε1": 0.52, "ε2": 28}, "interband_ε2": {"0.5 eV": 30, "0.75 eV": 28, "1 eV": 25, "1.25 eV": 26, "1.5 eV": 28, "2 eV": 27, "3 eV": 22, "5 eV": 23}, "colour_CIELAB": {"L*": 80, "a*": 1, "b*": 2, "C*": 3}, "sunlight_absorbed_by_an_opaque_piece_percent": 37, "daylight_through_a_10_nm_film_percent": 17, "width_of_hyperbolic_range_eV": 0.0, "absorption_of_a_small_sphere_in_water_um2_per_um3": {"400 to 700 nm": 10, "700 to 1350 nm": 4.6}, "mean_interband_ε2_from_800_to_2500_nm": 27}, "structure": {"cell": {"a": 9.526, "b": 4.487, "c": 9.526, "beta": 109.47}, "sites": [["Ta", "2a", 0, 0, 0], ["W", "4i", 0.0829, 0, 0.7476], ["W", "4i", 0.1667, 0, 0.5009], ["W", "4i", 0.2513, 0, 0.2525], ["W", "4i", 0.3313, 0, 0.0002], ["Mo", "2d", 0, 0.5, 0.5], ["Mo", "4i", 0.4163, 0, 0.7489]], "relaxed_in": "r²SCAN", "starting_structure": "a calculated one from the Alexandria database"}, "ground_state": {"method": "r²SCAN", "program": "dft", "energy_above_hull_meV_per_atom": 21, "magnetic_order": "none"}, "notes_on_the_results": {"notes": ["The free electrons' plasma energy is 6.82 eV (6.9 at 3° from c, 6.9 nearly perpendicular to the bc plane and 6.7 along b). The mean ε₁ first rises through zero at 1.56 eV, but with an ε₂ of 30 that is too damped to count as a plasmon. The lowest zero that is sharp, or has little loss, is the plasmon at 10.53 eV.", "Up to 8 eV, the mean ε₂ of the transitions between bands has a local peak of 24 at 5.2 eV. It is already over 1 at 0.3 eV, the lowest energy that is looked at, so no onset is given. A clear window, in which it stays under 1 just above the plasmon, is looked for only where the plasmon lies under 5 eV.", "The absorption of a small sphere of it in water has no strong, clear peak between 0.5 and 5 eV, but rises to 22 μm² per μm³ by 5 eV. The sphere's plasmon needs ε₁ near −3.5 and a small ε₂.", "From 1.49 eV to 1.63 eV, ε₁ is negative for one polarisation and positive for another, and that is the widest of several such stretches. But to count as hyperbolic it has to be larger in size than ε₂ in both, and no such range is 0.05 eV wide. Within that stretch it comes nearest at 1.55 eV, where ε is −0.64 + 29i along b and 0.55 + 30i at 54° from c."]}, "run_times": {"this_property": ["r²SCAN single point with independent-particle optics (12 atoms, 300 k-points, 205 bands, k·p interpolation between the k-points): 2.6 min on 16 vCPUs (AMD EPYC)."]}}